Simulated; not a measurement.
{"formula": "Zr4MoPd3", "space_group": "P4/mmm", "property": "orbital make-up of the electronic states", "method": {"name": "r²SCAN, with Löwdin's projections of the states", "program": "our DFT code", "known_error": "In our tests on 61 crystals, our DFT code and VASP agreed within 0.05 eV on a centre and 1 point on a share nine times in ten, but another choice of orbitals often changes a share by 10 to 60% of itself, and typically moves a centre by 0.1 eV, or by 0.3 for an early metal's d and 0.7 for a metal's p."}, "notes": ["Our DFT code projects the states on free atoms' orbitals, made orthogonal by Löwdin's method, and our own script averages over energy, so counts and shares are approximate.", "A shell's centre is the mean energy of the middle 80% of its filled states, over all its element's atoms, and its marks are the means around their 10% and 90% points. Its count includes its share of the bonds, so a formally empty shell has one too.", "Energies are from the Fermi level, and states are counted down to −12 eV, or −17 for Zr 4d and Mo 4d. A shell may have gaps between its marks, so its centre is a mean and needn't be a level. Weight in a distant band can pull a mark far out, and the centre too.", "Densities of states are of both spins, and are converged to about 5%, except beside narrow peaks and in dips. Those at the Fermi level are averaged over about 0.1 eV, so beside a steep edge they take in its tail.", "The rest of the states lies in shells that aren't named, such as most elements' outer s, or in no orbital, as between the atoms. Most metals' empty p shells aren't projected on, so their neighbours' counts and shares take in part of that weight."], "structure": {"cell": {"a": 3.318, "c": 13.503}, "sites": [["Zr", "2g", 0, 0, 0.1188], ["Zr", "2g", 0, 0, 0.3744], ["Mo", "1c", 0.5, 0.5, 0], ["Pd", "1d", 0.5, 0.5, 0.5], ["Pd", "2h", 0.5, 0.5, 0.2482]], "relaxed_in": "r²SCAN", "starting_structure": "a calculated one from the Alexandria database"}, "values": {"filled_shells": {"Zr 4d": {"electrons_per_atom": 2.9, "centre_eV": -2.23, "lower_mark_eV": -4.6, "upper_mark_eV": -0.3}, "Mo 4d": {"electrons_per_atom": 5.4, "centre_eV": -1.62, "lower_mark_eV": -3.3, "upper_mark_eV": -0.5}, "Pd 4d": {"electrons_per_atom": 9.2, "centre_eV": -3.81, "lower_mark_eV": -4.7, "upper_mark_eV": -2.3}}, "states_at_the_fermi_level_per_eV_per_atom": 0.95, "mean_states_per_eV_per_atom_in_ranges_from_the_fermi_level": {"−1.5 to 0 eV": 0.88, "−0.3 to 0 eV": 0.87, "0 to 0.3 eV": 0.97, "0 to 1.5 eV": 0.93}, "shares_at_the_fermi_level_percent": {"Zr 4d": 59, "Mo 4d": 15, "Pd 4d": 12, "the rest": 14}, "states_at_the_fermi_level_per_eV_per_atom_of_its_element": {"Zr 4d": 1.12, "Mo 4d": 1.13, "Pd 4d": 0.31}}, "ground_state": {"method": "r²SCAN", "program": "our DFT code", "energy_above_hull_meV_per_atom": 64, "magnetic_order": "none"}, "notes_on_the_results": {"notes": ["Within 1.5 eV of the Fermi level the density of states, per eV and atom and averaged over about 0.1 eV, is highest (1.11) at +0.80 eV. Within 1.5 eV of the Fermi level it is lowest (0.70) at +1.05 eV."]}, "run_times": {"this_property": ["Our DFT code, r²SCAN single point with density of states (8 atoms, 363 k-points, 2,000-point k-mesh for the density of states): 14 s on 16 vCPUs (AMD EPYC)."]}}